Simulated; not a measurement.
{"formula": "TiS2", "space_group": "R-3m", "property": "point defect", "of": {"defect": "F on S's site"}, "method": {"name": "HSE06 supercell at one k-point, with the atoms held where r²SCAN+rVV10 left them after a search in PBEsol, and corrected for its size", "program": "VASP 6.6.1, with our DFT code for the band gap and the permittivities, and pydefect 0.10.1 for the correction", "known_error": "Twenty donors' levels were 0.13 eV from measured ones on average, but the eight deeper than 0.1 eV were 0.3 off and the worst 1.2."}, "notes": ["Charges from +1 to −1 were calculated, in a supercell of 48 atoms whose images lie 10.1 Å apart. There, at one mean-value k-point, away from Γ, VASP relaxed eight defect structures with PBEsol, and then, with r²SCAN+rVV10, the best at each charge that the defect held. A relaxation stops, often at its first step in the second functional, once it is predicted to gain under 4 meV more in the first or 8 meV in the second, and that gain is counted. One that runs out of steps may have up to 50 meV left. The size correction (after Kumagai and Oba) uses a static permittivity of 6 to 130 by axis.", "Only the nearest neighbours are listed, so longer bonds may be left out.", "A shallow level's depth isn't the hybrid's own, since the model takes its mass and permittivity from the study in r²SCAN."], "caution": "Some of these results are doubtful; see the notes after them.", "structure": {"cell": {"a": 3.41, "c": 18.91}, "sites": [["Ti", "3a", 0, 0, 0], ["S", "6c", 0, 0, 0.4076]], "relaxed_in": "r²SCAN+rVV10", "starting_structure": "a calculated one from the Materials Project"}, "values": {"host_band_gap_eV": 0.66, "stable_charges": [1, 0], "transition_levels": [{"charges": "+1/0", "above_valence_band_eV": 0.66, "below_conduction_band_eV": 0.0, "kind": "shallow donor"}]}, "ground_state": {"method": "r²SCAN+rVV10", "program": "our DFT code", "energy_above_hull_meV_per_atom": 27, "magnetic_order": "none"}, "notes_on_the_results": {"notes": ["VASP then ran HSE06 on two of the defect's structures and on the perfect cell, with the atoms held. Those are the states that were stable in r²SCAN or might become so, and the hybrid hasn't tested any other charge. The valence-band top is the perfect cell's highest level, moved by r²SCAN's step from its k-point to the true top, and the gap of 0.7 eV is HSE06's by our DFT code.", "As the Fermi level rises through the gap, the defect's charge goes from +1 to 0. (+1/0) is shallow: no deeper state of its electron was found, and a hydrogen-like model with a calculated band mass of 0.64 free-electron masses binds it by under 0.01 eV. No negative state was found to be stable in the gap.", "Counting from the valence-band top, the study from r²SCAN+rVV10's energies, in the same gap, has (+1/0) shallow, under 0.01 eV from the conduction-band bottom by a hydrogen-like model.", "At a charge of +1, it has 3 Ti at 2.21 Å, where S had 3 Ti at 2.42 Å, and lies 0.6 Å off the site.", "In HSE06 some of the charge is in a band at a charge of 0, so that state is left out.", "At a charge of −1 the extra electrons spread widely from each of the search's usual starting structures that settled in PBEsol, whose conduction band lies too low. So four distorted starting structures were relaxed again at a k-point where that band lies 0.18 eV higher. None gave a settled structure with those electrons localised in the gap. A DX centre isn't ruled out.", "These further numbers aren't settled. A state at a charge of 0 isn't counted, since some of the charge is in a band. If it is counted, then by HSE06's own states, at +1 and 0, (+1/0) lies 0.05 eV inside the conduction band. The energy of so spread an electron depends on the cell. At its one k-point, the perfect crystal's lowest empty level lies 0.21 eV above the conduction-band bottom, and the electron gains up to 0.13 eV by exchange with itself.", "The remaining notes are on the crystal's structure and ground state.", "The crystal's relaxation moved far from the starting structure.", "The crystal lies 27 meV per atom above another structure of this formula, one from the Materials Project in space group P-3m1.", "In r²SCAN+rVV10, a gap as narrow as this crystal's is often half the real one, or less."]}, "run_times": {"this_property": ["Our DFT code, r²SCAN single point, 2 runs (3 atoms): 5 s (196 k-points) and 6 s (722 k-points) on 4 vCPUs (AMD EPYC).", "Our DFT code, r²SCAN single point with band energies, 3 runs (3 atoms, 432 k-points): from 5 s (bands at 8 k-points) to 7 s (bands at 214 k-points) on 4 vCPUs (AMD EPYC), summing to 17 s.", "Our DFT code, HSE06 single point with band energies (3 atoms, 256 k-points, bands at 1 k-point): 15 s on 16 vCPUs (AMD EPYC).", "Our DFT code, HSE06 single point (3 atoms, 256 k-points): 9 s on 16 vCPUs (AMD EPYC).", "Our DFT code, r²SCAN DFPT Γ-point phonons, permittivity and Born charges with their ground state (3 atoms, 722 k-points, 3,136-point k-mesh for the density and further k-points of its own for the field's response): 26 s on 16 vCPUs (AMD EPYC).", "pydefect, finite-size charge corrections, 8 runs: 2 to 4 s each on 4 vCPUs (AMD EPYC), summing to 26 s.", "Its runs, timed or not, include those on the perfect crystal, and the semilocal search for the defect's structures."]}}